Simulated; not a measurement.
{"formula": "LaMn2Al2C", "space_group": "P4/mmm", "property": "Bader charges", "method": {"name": "r²SCAN, with Bader's analysis of the density", "program": "our DFT code", "known_error": "In our tests on over 100 crystals, our DFT code's and VASP's mean charges of an element differed by 0.01 e in the median, and by about 0.3 e at most, in perchlorates, where our DFT code's match a calculation with all the electrons."}, "notes": ["A Bader charge is not an oxidation state: in a salt it's usually smaller, and in an alloy it also counts how the atoms share the space.", "Our own script averages the atoms' charges, and gives any maximum of the density on a bond between two like atoms of a non-metal or metalloid to those atoms.", "Electrons between the atoms, as in an electride, count as an atom's unless the density has a maximum there.", "The remaining notes are on the crystal's structure and ground state.", "r²SCAN can give a metal moments that are too large, or that the real one lacks, and can choose the wrong order."], "structure": {"cell": {"a": 4.114, "c": 5.818}, "sites": [["La", "1a", 0, 0, 0], ["Mn", "2e", 0, 0.5, 0.5], ["Al", "2h", 0.5, 0.5, 0.2294], ["C", "1b", 0, 0, 0.5]], "relaxed_in": "r²SCAN", "starting_structure": "a calculated one from the Alexandria database"}, "values": {"mean_charges_e": {"La": 1.34, "Mn": -0.01, "Al": 0.05, "C": -1.42}, "mean_basin_volumes_Å3": {"La": 21.9, "Mn": 15.0, "Al": 16.9, "C": 12.8}}, "ground_state": {"method": "r²SCAN", "program": "our DFT code", "energy_above_hull_meV_per_atom": 97, "magnetic_order": "antiferromagnetic"}, "run_times": {"this_property": ["Our DFT code, r²SCAN single point with Bader charges (12 atoms, 432 k-points, spin-polarised): 15 s on 16 vCPUs (AMD EPYC)."]}}